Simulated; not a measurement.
{"title": "The resistivity that dilute Sc adds to Cu", "method": "Plane-wave PAW DFT in our DFT code, at 570 eV with a Fermi–Dirac smearing of 0.1 eV. In a small cell of 64 sites, r²SCAN relaxed each defect from one or more shaken starts with no symmetry, and the lowest end was searched for lower electronic and magnetic states in each functional but LAK, which is run without spin, and only where r²SCAN finds no moment. A moment that gains under 0.01 eV is dropped. That form, and up to two within 0.2 eV of it, were then relaxed with their symmetry held in a large cell of 216 sites at the crystal's own lattice, which chose between them. The resistivity is that of a lone defect in the infinite metal, to all orders in the large cell's self-consistent potential (on 4×4×4 k-points), and is averaged over its equivalent sites and orientations. One at.% is one defect for each 100 of the crystal's atoms. PBEsol, RPBE and LAK take the same structure, scaled to their own volume of the crystal. It's the cold, dilute limit, with no phonons, clusters or Kondo effect, and with no spin–orbit coupling unless that is named.", "our tests": "In our r²SCAN tests on about ten symmetric defects in six good metals, a denser mesh or a smearing of 0.04 eV changed the resistivity by at most 2%, and a cell of half the size by at most 4% (or 5% for one very weak scatterer). On 28 impurities' places, about twice as many fresh starts of the same kinds found nothing lower by more than about 0.01 eV, but other kinds of start often did. The functionals' spread is no bound on the error. Where H, B, C, N, O, F, P, S, Cl or Ar stands for a host atom, it was also searched from farther off that site. That found a lower form or pair at about one site in five, as their records say. Other guests had that search only in a few roomy hosts. About 600 of the searched sites also had a wider search in VASP, which led to a still lower form or pair at about 4% of them, so some of the rest probably have one too.", "lab check": "This method passed its lab check on elemental metals. The main method differed from the measured residual resistivities of 67 solutes and vacancies, in 12 elemental metals, by 30% on average, where our limit for passing is 35%. The 6 vacancies were off by a factor of 1.6 on average (5 too high), and the 12 solutes in cobalt by a factor of 1.6 on average (11 too low). The worst was a magnetic solute, too low by a factor of 4.9 in r²SCAN, but within a quarter in three other functionals. The main method differed from 6 less certain values, among them Ru's only two, by a factor of 2.3 on average. We found no measurement for Rh, Ir or a compound.", "host": {"formula": "Cu", "structure": "fcc", "space group": "Fm-3m (225)", "a, b and c in r²SCAN, Å": [3.576, 3.576, 3.576]}, "defects": [{"defect": "Sc on the Cu site", "the added resistivity in the dilute limit, in µΩ·cm per at.%, as a mean over directions": {"r²SCAN": 6.55, "PBEsol": 6.69, "RPBE": 6.25, "LAK": 6.26}, "the methods' range, as % of their mean": 7, "that resistivity from the small cell, in r²SCAN": {"relaxed": 6.73, "with the host's atoms left on their sites": 6.96}, "the relaxed defect, in r²SCAN": {"nearest atoms' distances from it, Å (and those of their sites in the perfect crystal)": ["12 Cu at 2.62 (2.53)"], "largest move of a host atom, Å": 0.09, "swelling of the crystal at a fixed number of sites, Å³, from the stress": 9.7, "Bader charge, e": 1.51}, "search": {"starts": 1}}], "series": ["The resistivity of Sc in place of an atom in conductors for wiring", "The resistivity of foreign atoms on the Cu site of Cu"], "structures, in r²SCAN": {"crystal": {"primitive vectors, Å": [[0.0, 1.7879, 1.7879], [1.7879, 0.0, 1.7879], [1.7879, 1.7879, 0.0]], "atoms, Å": ["Cu 0 0 0"], "supercell, in primitive vectors": [[6, 0, 0], [0, 6, 0], [0, 0, 6]]}, "Sc on the Cu site": {"place in the crystal, Å": [0.0, 0.0, 0.0], "nearest atoms, from there": ["Sc 0 0 0", "Cu 1.849 1.849 0", "Cu -1.849 -1.849 0", "Cu 1.849 0 1.849", "Cu 0 -1.849 1.849", "Cu -1.849 0 -1.849", "Cu 0 1.849 -1.849", "Cu 0 1.849 1.849", "Cu -1.849 0 1.849", "Cu -1.849 1.849 0", "Cu 0 -1.849 -1.849", "Cu 1.849 0 -1.849", "Cu 1.849 -1.849 0", "Cu 0 0 3.558", "Cu 0 3.558 0", "Cu -3.558 0 0", "Cu 3.558 0 0", "Cu 0 -3.558 0", "Cu 0 0 -3.558"]}}, "run_times": ["r²SCAN relaxation of the perfect crystal in our DFT code (1 atoms): 4 s on 8 vCPUs (AMD EPYC).", "r²SCAN relaxations from several starts, without symmetry, in our DFT code (64 atoms): 475 s on 16 vCPUs (AMD EPYC).", "r²SCAN search for lower electronic states in our DFT code (64 atoms): 527 s on 16 vCPUs (AMD EPYC 9755).", "PBEsol stresses of the perfect crystal, for its volume, in our DFT code (1 atoms): 5 s on 8 vCPUs (AMD EPYC).", "PBEsol search for lower electronic states in our DFT code (64 atoms): 166 s on 16 vCPUs (Intel Xeon).", "RPBE stresses of the perfect crystal, for its volume, in our DFT code (1 atoms): 6 s on 8 vCPUs (AMD EPYC).", "RPBE search for lower electronic states in our DFT code (64 atoms): 150 s on 16 vCPUs (Intel Xeon 6975P-C).", "r²SCAN relaxation in our DFT code (216 atoms): 244 s on 16 vCPUs (Intel Xeon).", "r²SCAN residual resistivity in our DFT code, 3 runs (64 to 216 atoms): 41 to 585 s each on 16 vCPUs (Intel Xeon, Intel Xeon 6975P-C).", "PBEsol residual resistivity in our DFT code (216 atoms): 384 s on 16 vCPUs (Intel Xeon 6975P-C).", "RPBE residual resistivity in our DFT code (216 atoms): 627 s on 16 vCPUs (Intel Xeon).", "LAK stresses of the perfect crystal, for its volume, in our DFT code (1 atoms): 6 s on 8 vCPUs (AMD EPYC).", "LAK residual resistivity in our DFT code (216 atoms): 372 s on 16 vCPUs (Intel Xeon).", "r²SCAN single point on the perfect supercell in our DFT code, 2 runs (64 to 216 atoms): 12 to 35 s each on 16 vCPUs (AMD EPYC).", "PBEsol single point on the perfect supercell in our DFT code (216 atoms): 30 s on 16 vCPUs (AMD EPYC).", "RPBE single point on the perfect supercell in our DFT code (216 atoms): 32 s on 16 vCPUs (AMD EPYC).", "r²SCAN stresses of the perfect crystal, for its volume, in our DFT code (1 atoms): 7 s on 8 vCPUs (AMD EPYC)."]}